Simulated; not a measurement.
{"formula": "NaAgBiCl6", "space_group": "C2/c", "property": "Bader charges", "method": {"name": "r²SCAN+rVV10, with Bader's analysis of the density", "program": "our DFT code", "known_error": "In our tests on over 100 crystals, our DFT code's and VASP's mean charges of an element differed by 0.01 e in the median, and by about 0.3 e at most, in perchlorates, where our DFT code's match a calculation with all the electrons."}, "notes": ["Sites are numbered by element in the order of the structure's list, and are given only where an element's atoms differ by 0.05 e or more.", "A Bader charge is not an oxidation state: in a salt it's usually smaller, and in an alloy it also counts how the atoms share the space.", "Our own script averages the atoms' charges, and gives any maximum of the density on a bond between two like atoms of a non-metal or metalloid to those atoms.", "The values leave out spin–orbit coupling.", "The remaining notes are on the crystal's structure and ground state.", "Without a U, the gap in r²SCAN+rVV10 of a compound with moments on an open d shell can be several times too narrow.", "r²SCAN+rVV10 can choose the wrong magnetic order, or give one to a crystal that really has none."], "caution": "The crystal's structure or ground state is in some doubt; see the notes after the results.", "values": {"mean_charges_e": {"Na": 0.89, "Ag": 0.87, "Bi": 1.77, "Cl": -0.59}, "charges_of_unlike_sites_e": {"Cl1": -0.61, "Cl2": -0.62, "Cl3": -0.54}, "mean_basin_volumes_Å3": {"Na": 9.5, "Ag": 16.5, "Bi": 20.3, "Cl": 31.7}}, "structure": {"cell": {"a": 6.589, "b": 12.011, "c": 12.027, "beta": 92.27}, "sites": [["Na", "4a", 0, 0, 0], ["Ag", "4e", 0, 0.3294, 0.25], ["Bi", "4e", 0, 0.6574, 0.25], ["Cl", "8f", 0.1548, 0.4969, 0.1285], ["Cl", "8f", 0.1611, 0.1758, 0.118], ["Cl", "8f", 0.1938, 0.1738, 0.6294]], "relaxed_in": "r²SCAN+rVV10", "starting_structure": "a calculated one from the Alexandria database"}, "ground_state": {"method": "r²SCAN+rVV10", "program": "our DFT code", "energy_above_hull_meV_per_atom": 34, "magnetic_order": "antiferromagnetic", "kind_of_order_is_decided_in_this_method": false}, "notes_on_the_results": {"notes": ["The remaining notes are on the crystal's structure and ground state.", "The crystal's relaxation began in space group P-31c with 18 atoms in the primitive cell, and didn't keep that symmetry.", "The magnetic order is undecided, since the lowest states are too close to rank with confidence.", "The gap depends on the order: in r²SCAN+rVV10 and on the same k-points, another state, with a net moment of 1.0 μB per formula unit, has a gap that is 0.09 eV narrower."]}, "run_times": {"this_property": ["Our DFT code, r²SCAN+rVV10 single point with Bader charges (18 atoms, 108 k-points, spin-polarised): 1.7 min on 16 vCPUs (Intel Xeon)."]}}